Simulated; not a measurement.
{"formula": "Au2Bi", "space_group": "I4/mmm", "property": "optical response and colour of a metal", "method": {"name": "r²SCAN", "program": "dft", "known_error": "In our tests on 21 metals, its reflectance near 633 nm missed the measured one by 4 percentage points in the median, but by 19 to 28 in copper, TiN and AuAl₂, and in an earlier test by 38 in VN."}, "notes": ["The spectrum is that of independent particles, without local fields or spin–orbit coupling. The free electrons' damping isn't calculated, but taken as 0.1 eV. The transitions between bands are smeared by 0.1 eV, and their lifetimes, which would smooth peaks and dips, are left out.", "A reflectance is a flat surface's at normal incidence, and the colour is that of its mirror reflection in daylight. They and ε are means over polarisations. The film is free-standing and has that mean ε, and the sunlight is AM1.5G. The sphere is far smaller than the wavelength, and a value for a range is a mean over photon energy.", "r²SCAN puts the filled d bands of Au too high, so any transitions from them begin too low, in a true metal by some tenths of an eV.", "The lowest plasmon is taken as the first energy at which ε₁ rises through zero with an ε₂ under 2, or under 5 if that zero is sharp. The strongest peak of energy loss can lie far higher. Over 8 eV ε₁ often grazes zero, so the plasmon can be many eV wide, and another zero could have counted. Its energy hasn't been tested against measurement."], "caution": "The crystal's structure or ground state is in some doubt; see the notes after the results.", "structure": {"cell": {"a": 3.607, "c": 9.982}, "sites": [["Au", "4e", 0, 0, 0.3162], ["Bi", "2a", 0, 0, 0]], "relaxed_in": "r²SCAN", "starting_structure": "a calculated one from the Alexandria database"}, "values": {"unscreened_plasma_energy_of_free_electrons_eV": 6.84, "least_unscreened_plasma_energy_over_polarisations_eV": 6.64, "polarisation_of_plasmon_and_onset": "none, as they are those of the mean ε", "lowest_plasmon_eV": 10.63, "interband_onset_eV": null, "reflectance_percent": {"450 nm": 70, "550 nm": 78, "633 nm": 74, "650 nm": 72}, "permittivity_at_633_nm": {"ε1": -20, "ε2": 43}, "interband_ε2": {"0.5 eV": 24, "0.75 eV": 24, "1 eV": 38, "1.25 eV": 49, "1.5 eV": 45, "2 eV": 40, "3 eV": 11, "5 eV": 6.3}, "plasmonic_quality_−ε1/ε2_at_633_nm": 0.47, "colour_CIELAB": {"L*": 90, "a*": -3, "b*": 4, "C*": 5}, "sunlight_absorbed_by_an_opaque_piece_percent": 28, "daylight_through_a_10_nm_film_percent": 12, "width_of_hyperbolic_range_eV": 0.0, "absorption_of_a_small_sphere_in_water_um2_per_um3": {"400 to 700 nm": 10, "700 to 1350 nm": 3.1}, "mean_interband_ε2_from_800_to_2500_nm": 37}, "ground_state": {"method": "r²SCAN", "program": "dft", "energy_above_hull_meV_per_atom": 123, "magnetic_order": "none"}, "notes_on_the_results": {"notes": ["The free electrons' plasma energy is 6.84 eV (6.9 across c and 6.6 along c). The mean ε₁ first rises through zero at 1.13 eV, but with an ε₂ of 46 that is too damped to count as a plasmon. The lowest zero that is sharp, or has little loss, is the plasmon at 10.63 eV.", "Up to 8 eV, the mean ε₂ of the transitions between bands has a local peak of 52 at 1.4 eV. It is already over 1 at 0.3 eV, the lowest energy that is looked at, so no onset is given. A clear window, in which it stays under 1 just above the plasmon, is looked for only where the plasmon lies under 5 eV.", "At 633 nm, depending on the polarisation, it reflects 72% across c and 76% along c, a contrast of 4 points.", "The absorption of a small sphere of it in water has no strong, clear peak between 0.5 and 5 eV, but rises to 84 μm² per μm³ by 5 eV. The sphere's plasmon needs ε₁ near −3.5 and a small ε₂.", "From 0.95 eV to 1.37 eV, ε₁ is negative for one polarisation and positive for another. But to count as hyperbolic it has to be larger in size than ε₂ in both, and no such range is 0.05 eV wide. Within that stretch it comes nearest at 1.30 eV, where ε is −8.8 + 47i across c and 12 + 67i along c.", "The remaining notes are on the crystal's structure and ground state.", "Another structure of this formula, a measured one (COD 9013900) in space group Fd-3m, lies 96 meV per atom below the crystal."]}, "run_times": {"this_property": ["r²SCAN single point with independent-particle optics (3 atoms, 864 k-points, 47 bands, k·p interpolation between the k-points): 23 s on 4 vCPUs (Intel Xeon)."]}}